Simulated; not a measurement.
{"formula": "La2ScPd2", "space_group": "P4/mbm", "property": "plasma frequency and Fermi velocity", "method": {"name": "r²SCAN", "program": "The DFT code and BoltzTraP2 26.3.1", "known_error": "In our tests on 28 metals, its plasma frequencies missed the measured ones by 13% in the median and were mostly too high, most of all in the magnets Fe and FeSn, at 1.7 and 2.6 times the measured."}, "notes": ["BoltzTraP2 interpolated the bands from 10044 irreducible k-points. The sums over the Fermi surface are at 300 K, without spin–orbit coupling. The plasma frequency is Drude's, unscreened. All electrons are taken to have one mean free path λ, which isn't calculated. Correlations that make electrons heavier are left out."], "values": {"plasma_frequency_eV": 2.73, "rms_fermi_velocity_1e5_m_per_s": 2.49, "resistivity_times_mean_free_path_1e-16_ohm_m2": 18.7, "lowest_plasma_frequency_eV": 2.44, "highest_plasma_frequency_eV": 3.22, "resistivity_times_mean_free_path_along_best_axis_1e-16_ohm_m2": 13.9, "resistivity_times_mean_free_path_along_worst_axis_1e-16_ohm_m2": 22.7}, "structure": {"cell": {"a": 7.818, "c": 4.122}, "sites": [["La", "4g", 0.1738, 0.6738, 0], ["Sc", "2b", 0, 0, 0.5], ["Pd", "4h", 0.3683, 0.8683, 0.5]], "relaxed_in": "r²SCAN", "starting_structure": "a calculated one from the Alexandria database"}, "ground_state": {"method": "r²SCAN", "program": "dft", "energy_above_hull_meV_per_atom": 56, "magnetic_order": "none"}, "notes_on_the_results": {"notes": ["The plasma frequency is 2.44 eV in the ab plane and 3.22 along c, with a root mean square of 2.73. On their own k-mesh, these sums have 1.16 states per eV and atom at the Fermi level.", "The resistivity times λ is 22.7 × 10⁻¹⁶ Ω m² in the ab plane and 13.9 along c, with a harmonic mean of 18.7."]}, "run_times": {"this_property": ["r²SCAN single point with band energies (10 atoms, 180 k-points, bands at 42 k-points): 23 s on 4 vCPUs (AMD EPYC).", "r²SCAN single point with band energies, 24 runs (10 atoms, 180 k-points): from 10 s (bands at 96 k-points) to 52 s (bands at 1,116 k-points) on 16 vCPUs (AMD EPYC), summing to 12 min.", "BoltzTraP2, band interpolation and Boltzmann transport, 5 runs (10 atoms, 8 bands): from 2 s (42 irreducible k-points) to 15 s (1,395 irreducible k-points) on 4 vCPUs (AMD EPYC), summing to 30 s.", "BoltzTraP2, band interpolation and Boltzmann transport, 2 runs (10 atoms, 8 bands): 70 s (3,718 irreducible k-points) and 9.1 min (10,044 irreducible k-points) on 32 vCPUs.", "Together these used 8.7 vCPU-hours."]}}